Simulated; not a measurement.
{"formula": "Ba2Ge", "space_group": "Pnma", "property": "point defect", "of": {"defect": "Nd on Ba's site", "site": ["Ba", "4c", 0.1466, 0.25, 0.5846]}, "method": {"name": "HSE06 supercell at one k-point, with the atoms held where r²SCAN left them after a search in PBEsol, and corrected for its size, with the 4f electrons of Nd held in the core, as many as Nd³⁺ has", "program": "VASP 6.6.1, with our DFT code for the band gap and the permittivities, and pydefect 0.10.1 for the correction", "known_error": "This sort of defect wasn't checked systematically, but donors' levels deeper than 0.1 eV were 0.3 eV from measured ones on average, and anion vacancies' 0.5 eV; any level at which the 4f shell of Nd gains or loses an electron is missing, and so is any charge that needs one."}, "notes": ["Only the nearest neighbours are listed, so longer bonds may be left out.", "A shallow level's depth isn't the hybrid's own, since the model takes its mass and permittivity from the study in r²SCAN."], "caution": "Some of these results are doubtful; see the notes after them.", "structure": {"cell": {"a": 8.485, "b": 5.443, "c": 10.143}, "sites": [["Ba", "4c", 0.0173, 0.25, 0.1716], ["Ba", "4c", 0.1466, 0.25, 0.5846], ["Ge", "4c", 0.2491, 0.25, 0.9017]], "relaxed_in": "r²SCAN", "starting_structure": "a measured one from the Crystallography Open Database"}, "values": {"host_band_gap_eV": 0.31, "stable_charges": [1, 0], "further_charges_may_be_stable": true, "transition_levels": [{"charges": "+1/0", "above_valence_band_eV": 0.31, "below_conduction_band_eV": 0.0, "kind": "shallow donor"}]}, "ground_state": {"method": "r²SCAN", "program": "our DFT code", "energy_above_hull_meV_per_atom": 0, "magnetic_order": "none"}, "notes_on_the_results": {"notes": ["Charges from +1 to −1 were calculated, in a supercell of 48 atoms whose images lie 13.2 Å apart. There, at one mean-value k-point, away from Γ, VASP relaxed eleven defect structures with PBEsol, and then, with r²SCAN, the best at each charge that the defect held. A relaxation stops, often at its first step in the second functional, once it is predicted to gain under 4 meV more in the first or 8 meV in the second, and that gain is counted. One that runs out of steps may have up to 50 meV left. The size correction (after Kumagai and Oba) uses a static permittivity of 25 to 38 by axis, from our DFT code's perturbation theory with r²SCAN. That functional gives this crystal a direct gap of only 0.19 eV, so the permittivity is a rough one, from a coarse k-mesh that avoids the points of high symmetry. Of two sites it is on the one that is lowest at a charge of +1, by 0.57 eV in PBEsol. Its other charges were started only there, and on another site its levels may differ.", "VASP then ran HSE06 on two of the defect's structures and on the perfect cell, with the atoms held. Those are the states that were stable in r²SCAN or might become so, and the hybrid hasn't tested any other charge. The valence-band top is the perfect cell's highest level, moved by r²SCAN's step from its k-point to the true top, and the gap of 0.3 eV is HSE06's by our DFT code.", "As the Fermi level rises through the gap, the defect's charge goes from +1 to 0. (+1/0) is shallow: no deeper state of its electron was found, and a hydrogen-like model with a calculated band mass of 0.28 free-electron masses binds it by under 0.01 eV. No negative state was found to be stable in the gap.", "Counting from the valence-band top, the study from r²SCAN's energies, in the same gap, has (+1/0) shallow, under 0.01 eV from the conduction-band bottom by a hydrogen-like model.", "At a charge of +1, it has 4 Ge at 3.06 to 3.11 Å and 4 Ba at 3.87 to 4.05 Å, where Ba had 4 Ge at 3.33 to 3.41 Å and 4 Ba at 3.93 to 4.04 Å.", "In HSE06 some of the charge is in a band at a charge of 0, so that state is left out.", "The 4f electrons of Nd are held in the core, so any band edge, level or trapping that they would bring is left out. At a charge of −1 the extra electrons spread widely from each of the search's usual starting structures that settled in PBEsol, whose conduction band lies too low. So four distorted starting structures were relaxed again at a k-point where that band lies 0.28 eV higher. None gave a settled structure with those electrons localised in the gap. A DX centre isn't ruled out.", "These further numbers aren't settled. A state at a charge of 0 isn't counted, since some of the charge is in a band. If it is counted, then by HSE06's own states, at +1 and 0, (+1/0) lies 0.32 eV inside the conduction band. The energy of so spread an electron depends on the cell. At its one k-point, the perfect crystal's lowest empty level lies 0.45 eV above the conduction-band bottom, and the electron gains up to 0.07 eV by exchange with itself.", "The remaining notes are on the crystal's structure and ground state.", "In r²SCAN, a gap as narrow as this crystal's is often half the real one, or less."]}, "run_times": {"this_property": ["Our DFT code, r²SCAN single point, 2 runs (12 atoms): 12 s (24 k-points) and 19 s (90 k-points) on 4 vCPUs (AMD EPYC).", "Our DFT code, HSE06 single point with band energies, 2 runs (12 atoms, 32 k-points): 1.9 min (bands at 2 k-points) and 2.0 min (bands at 4 k-points) on 32 vCPUs (AMD EPYC).", "Our DFT code, r²SCAN single point with band energies (12 atoms, 54 k-points, bands at 4 k-points): 17 s on 4 vCPUs (AMD EPYC).", "Our DFT code, r²SCAN DFPT permittivity and Born charges with their ground state (12 atoms, 24 k-points): 3.1 min on 16 vCPUs (AMD EPYC).", "Our DFT code, r²SCAN DFPT Γ-point phonons with their ground state (12 atoms, 24 k-points): 9.8 min on 16 vCPUs (AMD EPYC).", "pydefect, finite-size charge corrections, 11 runs: 2 to 3 s each on 4 vCPUs (AMD EPYC), summing to 24 s.", "Its runs, timed or not, include those on the perfect crystal, and the semilocal search for the defect's structures."]}}